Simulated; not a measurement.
{"formula": "K2NaInF6", "space_group": "Fm-3m", "property": "electronic permittivity and Born charges", "method": {"name": "HSE06 perturbation theory, with the ions held, on the structure from r²SCAN", "program": "dft", "known_error": "In our tests of HSE06 on 19 crystals without moments, the electronic permittivity was typically 2% from the measured one, and at worst 35% too low."}, "notes": ["The indices and the reflectance, at normal incidence, hold well below the gap and above the vibrations, and the polarisability is by Clausius and Mossotti's relation.", "Tensors have x along a and y in the plane of a and b, and a Born tensor is that of the atom at its site's listed position, with a row for each direction of the field.", "The remaining notes are on the crystal's structure and ground state.", "A real form can lie above another if it is made at high pressure or temperature. DFT can also misrank two forms, as r²SCAN puts rutile above anatase, and hcp Co above bcc.", "The gap of a halide in r²SCAN is typically 25 to 35% too narrow, by our tests."], "caution": "Some of these results are doubtful; see the notes after them.", "structure": {"cell": {"a": 8.539}, "sites": [["K", "8c", 0.25, 0.25, 0.25], ["Na", "4a", 0, 0, 0], ["In", "4b", 0.5, 0.5, 0.5], ["F", "24e", 0.258, 0, 0]], "relaxed_in": "r²SCAN", "starting_structure": "a calculated one from the Materials Project"}, "values": {"electronic_permittivity": 1.95, "refractive_index": 1.4, "principal_refractive_indices": [1.397, 1.397, 1.397], "birefringence": 0.0, "reflectance_below_the_gap": 0.027, "electronic_polarisability_Å3_per_formula_unit": 8.95, "electronic_permittivity_tensor": [[1.95, 0, 0], [0, 1.95, 0], [0, 0, 1.95]], "born_charges_e": [{"site": "K", "mean": 1.17}, {"site": "Na", "mean": 1.11}, {"site": "In", "mean": 2.86}, {"site": "F", "mean": -1.05, "tensor": [[-1.36, 0, 0], [0, -0.9, 0], [0, 0, -0.9]]}]}, "ground_state": {"method": "r²SCAN", "program": "dft", "energy_above_hull_meV_per_atom": 10, "magnetic_order": "none"}, "notes_on_the_results": {"notes": ["The structure's stability wasn't tested in HSE06. In r²SCAN a vibration at Γ is imaginary, at 78i cm⁻¹.", "The remaining notes are on the crystal's structure and ground state.", "The crystal lies 10 meV per atom above another structure of this formula, one from OQMD in space group P2_1/c."]}, "run_times": {"this_property": ["HSE06 single point (10 atoms, 16 k-points): 7 s on 16 vCPUs (AMD EPYC).", "HSE06 DFPT permittivity and Born charges with their ground state (10 atoms, 16 k-points, further k-points of its own for the field's response): 19 s on 16 vCPUs (AMD EPYC).", "Together these used 6.9 vCPU-minutes."]}}